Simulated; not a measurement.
{"formula": "Mn3Fe", "space_group": "I4/mmm", "property": "magnetic moments under pressure", "method": {"name": "r²SCAN, from cells of slightly less and more volume with the shape and atoms relaxed, at 0 K", "program": "dft", "known_error": "In our tests of r²SCAN on three strongly magnetic metals, the net moment's fall with pressure was within 12% of the measured one in two of them, but three times too small in YFe₂, and in 29 crystals whose d ln m/d ln V was 1 or more, another meta-GGA found no magnetic order in half, and typically differed by a factor of two in the rest."}, "notes": ["r²SCAN can give V, Cr or Mn moments that are too large, or that the real metal lacks, and may then make it far too soft. In one test, on ten metals in which a third or more of the atoms were of those elements and had at least 1 μB, three bulk moduli were 24 to 43% below the measured ones, and the rest within 18%.", "The remaining notes are on the crystal's structure and ground state.", "r²SCAN puts the magnetic metals Cr, Fe and Co too low in energy beside many of their compounds, so one that has been made can seem unstable, most of all where that element is among its competing phases.", "r²SCAN can give a metal moments that are too large, or that the real one lacks, and can choose the wrong order.", "r²SCAN's large moments on Mn made several metals' volumes over 5% too large in our tests."], "caution": "The crystal's structure or ground state is in some doubt; see the notes after the results.", "structure": {"cell": {"a": 3.84, "c": 14.484}, "sites": [["Mn", "4c", 0, 0.5, 0], ["Mn", "4d", 0, 0.5, 0.25], ["Mn", "4e", 0, 0, 0.1264], ["Fe", "4e", 0, 0, 0.378]], "relaxed_in": "r²SCAN", "starting_structure": "a calculated one from the Alexandria database"}, "values": {"log_moment_slope_with_log_volume": 0.69, "hydrostatic_bulk_modulus_GPa": 101}, "ground_state": {"method": "r²SCAN", "program": "dft", "energy_above_hull_meV_per_atom": 57, "magnetic_order": "ferrimagnetic", "kind_of_order_is_decided_in_this_method": false}, "notes_on_the_results": {"notes": ["With 2% less and more volume (steps of 0.02 in ln V), and the shape and atoms relaxed, in the same magnetic order, the pressure changes by +2.10 and −1.95 GPa, which is a bulk modulus of 101 GPa. Each 1% of volume changes a by 0.31% and c by 0.37%.", "The integral of the spin density's size, which is 3.43 μB per atom, changes by −1.42% when squeezed and by +1.36% when stretched, so d ln m/d ln V is 0.69. The net moment changes by −0.044 and +0.044 μB per formula unit.", "The remaining notes are on the crystal's structure and ground state.", "Another structure of this formula, one built by analogy with a form of FeNi₃, in space group P4/mmm, lies 8 meV per atom below the crystal.", "The magnetic order is undecided, since the lowest states are too close to rank with confidence."]}, "run_times": {"this_property": ["r²SCAN relaxation in a fixed cell, 7 runs (8 atoms, 800 k-points, spin-polarised): from 12 s (1 step) to 21 s (3 steps) on 16 vCPUs (AMD EPYC), summing to 1.8 min."]}}